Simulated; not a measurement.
{"formula": "SrCoF4", "space_group": "I4/mcm", "property": "refractive index and optical absorption", "method": {"name": "r²SCAN+U by independent particles, moved to HSE06's gap, without excitons, local fields, phonons or spin–orbit coupling", "program": "dft", "known_error": "We have no test on magnets, and in our tests on 54 other crystals with direct gaps over 1.2 eV, it missed the refractive index measured below the gap by 3% on average."}, "notes": ["In a magnet one shift for all transitions is crude, and those within an ion's own shell, which colour many such crystals, are missing.", "The onsets share the error of HSE06's gap. In our tests on 44 magnetic insulators of 3d metals, HSE06 missed the measured gap, mostly an edge of absorption, by 0.7 eV on average, and was usually too wide.", "The remaining notes are on the crystal's structure and ground state.", "In our tests on five chlorides and bromides, the gap in r²SCAN with a U was up to 1.5 eV too narrow. We have tested no fluoride, whose gap may be several eV too narrow.", "r²SCAN+U can choose the wrong magnetic order, or give one to a crystal that really has none."], "caution": "Some of these results are doubtful; see the notes after them.", "structure": {"cell": {"a": 5.596, "c": 10.892}, "sites": [["Sr", "4a", 0, 0, 0.25], ["Co", "4d", 0, 0.5, 0], ["F", "16l", 0.185, 0.685, 0.1217]], "relaxed_in": "r²SCAN+U (U = 2.3 eV on Co)", "starting_structure": "a calculated one from the Alexandria database"}, "values": {"refractive_index_at_long_wavelengths": 1.5, "electronic_permittivity": 2.26, "refractive_index_at_589_nm": 1.51, "birefringence_at_long_wavelengths": 0.004, "birefringence_at_589_nm": 0.004, "abbe_number": 75, "onset_of_direct_absorption_at_1_per_μm_eV": 5.85, "onset_above_band_gap_eV": 0.87, "onset_of_direct_absorption_at_10_per_μm_eV": 6.56, "direct_absorption_at_589_nm_per_μm": 0, "efficiency_of_an_ideal_solar_cell_0.5_μm_thick_by_direct_absorption_percent": 0.0}, "measured": ["Measured on SrCoF4 (phase not stated): refractive index 1.477 (at 589 nm, least principal value).", "Measured on SrCoF4 (phase not stated): refractive index 1.496 (at 589 nm, greatest principal value)."], "ground_state": {"method": "r²SCAN+U", "program": "dft", "energy_above_hull_meV_per_atom": 69, "magnetic_order": "antiferromagnetic"}, "notes_on_the_results": {"notes": ["Every transition is moved up by 1.00 eV, which makes the least direct gap 4.99 eV, as in HSE06. That is also its band gap, to within 0.02 eV.", "The transition across r²SCAN+U's least direct gap, at Γ, is forbidden or nearly so: its Kane energy 2|p|²/m is under 0.01 eV. The first transition at that point whose mean Kane energy is 1 eV or more lies 2.27 eV higher.", "Direct absorption that is under 1 per μm, but can still matter in a thick piece, begins at the least direct gap of 4.99 eV.", "Some polarisation reaches 1 per μm at 5.83 eV, but from 6.74 to 7.19 eV none does, and only at 7.19 eV do they all. By axis, it is first reached at 5.83 eV across c and 7.19 eV along c. In between, the strongest absorption falls back to 0.02 per μm, at 6.30 eV.", "Up to 12 eV, the mean ε₂, smoothed by 0.1 eV, has peaks of 0.23 at 6.6 eV, 0.80 at 7.7 eV, 1.6 at 9.5 eV and 1.4 at 10.6 eV.", "A weaker band lies below the main absorption, and the onset at 1 per μm may be either's.", "The remaining notes are on the crystal's structure and ground state.", "Another structure of this formula, one built by analogy with a form of BaCoF₄, in space group Cmc2_1, lies 40 meV per atom below the crystal."]}, "run_times": {"this_property": ["HSE06 single point with band energies (12 atoms, 32 k-points, bands at 1 k-point, spin-polarised): 12 s on 16 vCPUs (AMD EPYC).", "r²SCAN+U single point with independent-particle optics (12 atoms, 245 k-points, 112 bands, k·p interpolation between the k-points, spin-polarised): 3.5 min on 4 vCPUs (Intel Xeon).", "r²SCAN+U single point with independent-particle optics (12 atoms, 245 k-points, 1 k-point for the optics, 42 empty bands, spin-polarised): 14 s on 16 vCPUs (AMD EPYC).", "Together these used 21 vCPU-minutes."]}}